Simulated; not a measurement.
{"formula": "Sr2Si5N8", "space_group": "Pmn2_1", "property": "the gap in a hybrid that is tuned to an exact condition in this crystal", "method": {"name": "an optimally tuned hybrid, starting from the crystal as relaxed in r²SCAN", "program": "Our DFT code; Quantum ESPRESSO 7.5 and the patched development version 8.0dev_s227 for the tuning; Wannier90 4.0.3", "run_in": "an optimally tuned hybrid with spin–orbit coupling", "in_general": "It is a PBE-based variant of Wing et al.'s hybrid (arXiv:2012.03278). Exact exchange has a share 1/ε∞ at long range. At short range it is tuned until removing an electron from a valence Wannier function costs its level's depth. Elements beyond Ni bring spin–orbit coupling. On 16 simple solids' measured cells, ours missed measured gaps by 0.13 eV on average, 0.4 at worst, allowing for omitted zero-point motion. Quantum ESPRESSO gives the energies, Wannier90 the function, pydefect the images' term and our DFT code the bands. Our own scripts find the share and the function's level and spread, and take spin–orbit coupling and off-mesh edges from a simpler hybrid.", "caveats": ["With r²SCAN's permittivity in place of a hybrid's, this version's gaps lay 0.1 eV under the published method's on average in 16 solids, and 0.3 eV under at most."]}, "notes": ["The crystal as relaxed in r²SCAN was calculated, with no atom moved, in a hybrid based on PBE whose share of exact exchange changes smoothly with the distance between electrons, from one value to another, and is half-way at 1.3 Å. That distance, set by a range parameter of 0.2 per bohr, is held fixed. Quantum ESPRESSO and Wannier90 tuned the share, and our DFT code gave the bands.", "The share at short range was tuned on a Wannier function of the topmost isolated valence bands (24 per formula unit), the one whose mean level was highest in a first trial. Its centre is at N, and its spread is 1.65 Å²."], "values": {"band_gap_by_the_optimally_tuned_hybrid_in_eV": 5.13, "excess_of_the_least_direct_gap_over_the_band_gap_by_the_optimally_tuned_hybrid_in_eV": 0.05, "tuned_share_of_exact_exchange_at_short_range_in_%": 25.7, "spread_of_the_Wannier_function_that_it's_tuned_on_in_Å²": 1.65}, "structure": {"cell": {"a": 5.707, "b": 6.834, "c": 9.331}, "sites": [["Sr", "2a", 0, 0.117, 0], ["Sr", "2a", 0, 0.1285, 0.3682], ["Si", "2a", 0, 0.5801, 0.9071], ["Si", "2a", 0, 0.5982, 0.4663], ["Si", "2a", 0, 0.9453, 0.6907], ["Si", "4b", 0.2482, 0.6672, 0.1854], ["N", "2a", 0, 0.414, 0.5951], ["N", "2a", 0, 0.5746, 0.0965], ["N", "2a", 0, 0.8093, 0.8462], ["N", "2a", 0, 0.8255, 0.5299], ["N", "4b", 0.2473, 0.0872, 0.6964], ["N", "4b", 0.2494, 0.5559, 0.3573]], "relaxed_in": "r²SCAN", "starting_structure": "a calculated one from the Materials Project"}, "notes_on_the_results": {"notes": ["At long range the share is 23.4%, the inverse of the electronic permittivity, which by perturbation theory in r²SCAN is 4.27, the mean of the principal values 4.23, 4.24 and 4.32.", "In exact theory, taking an electron out of the highest filled level costs just that level's depth. A solid's bands are too spread out to show whether a hybrid obeys this, so it is asked of the function. In a cell of 60 atoms, with 0.54 eV added for the hole's periodic images, taking the electron out cost 0.02 eV more than the depth at a share of 25%, and 0.10 eV less than the depth at a share of 29%. A straight line through those gives the tuned share, 25.7%. An error of a tenth in the images' term would move that by 1.8 points.", "Band gap in the tuned hybrid, with spin–orbit coupling: 5.13 eV, indirect, from a point near k = (0, 0.2, 0) to Γ. At their nearest, the two edges' k-points lie 0.18 Å⁻¹ apart. The least direct gap is 5.18 eV, at Γ. Without the coupling the band gap is 5.14 eV. The change that the coupling makes was found on a coarser k-mesh. Here k is in the reciprocal axes of the conventional cell."]}, "run_times": {"this_calculation": ["Our DFT code, r²SCAN DFPT permittivity and Born charges with their ground state (30 atoms, 36 k-points, further k-points of its own for the field's response): 32 s on 16 vCPUs (AMD EPYC).", "pydefect, image-charge correction: 2 s on 4 vCPUs (AMD EPYC).", "Our DFT code, PBE0 single point with band energies, 2 runs (30 atoms, bands at 8 k-points): 2.2 min (18 k-points) and 3.6 min (12 k-points) on 16 vCPUs.", "Our DFT code, range-separated hybrid single point, 2 runs (30 atoms): 52 s (12 k-points) and 65 s (18 k-points) on 16 vCPUs (AMD EPYC).", "Our DFT code, r²SCAN+SOC single point with band energies (30 atoms, 24 k-points, with a search for the band edges over many further k-points): 35 s on 16 vCPUs (AMD EPYC).", "Our DFT code, PBE0+SOC single point with band energies (30 atoms, 12 k-points, bands at 2 k-points): 3.5 min on 32 vCPUs (Intel Xeon)."]}}